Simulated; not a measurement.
{"subject": "Diffusion of one Cu adatom on two layers of pseudomorphic Au on Ru(0001)", "series": ["Adatoms on two layers of pseudomorphic Au on Ru(0001), in which the adatom changes", "Cu adatoms on Ru(0001), with a pseudomorphic cap beneath them, in which the cap changes"], "substrate": "The cell has Au₃₂Ru₄₈ and one adatom, in 10.79 × 10.79 Å at 60°, and is 24.0 Å high. It was cut from the hcp crystal (a = 2.697 Å in r²SCAN+rVV10, and r²SCAN+rVV10's c/a of 1.577), with close-packed rows along x, and its lowest 32 atoms are held. The added element's arrangement is a chosen model, begun on the sites that continue the metal's own stacking, and wasn't compared with others, such as mixed, clustered or misfitted ones. The clean slab was relaxed in each semilocal method, also from one random shake, which found nothing lower by over 0.02 eV. No other reconstruction was tried, whatever the real face does.", "method": {"r²SCAN+rVV10": "Plane-wave PAW in the DFT code, with a cutoff of 450 eV (the middle of a smooth one), 3 × 3 k-points centred on Γ, Gaussian smearing of 0.15 eV extrapolated to zero, and a dipole correction. Sites and saddles were run without spin, unless a test of each found a lower magnetic state. Each site and saddle is converged to 0.03 eV/Å on DFT's own forces, and each saddle's DFT curvature along its path is negative or nearly zero, unless a doubt says otherwise. Forces had an SCF tolerance of 1e-6 eV an atom, which is looser than the default. Each energy had the default, and the program's search for lower electronic states.", "PBEsol": "Converged in the same way at its own lattice constant (-0.2%), with a cutoff of 420 eV. r²SCAN+rVV10's points didn't give its barriers, so it had a search of its own, from those paths.", "RPBE": "Converged in the same way at its own lattice constant (+1.4%), with a cutoff of 420 eV. r²SCAN+rVV10's points didn't give its barriers, so it had a search of its own, from those paths.", "search": "The learned potential PET-MAD-S v1.6.0, corrected to this case's 11 r²SCAN+rVV10 points, proposed the structures. From 6 unlike places it found 1 site and traced 2 paths between sites, and 2 exchanges with one surface atom, of which DFT followed the lowest if it came within about 0.6 eV of the hops. Every energy here is DFT's, but which sites a saddle joins, and the stability of each point in other directions, rest on that corrected potential. An exchange that DFT didn't follow can still end far below the adatom's lowest site.", "left_out": "The energies have no zero-point or thermal part, and no spin–orbit coupling. The cell is neutral, and the surface has no defects but those named."}, "known_errors": ["No measurement on a strained, capped, alloyed or partly covered metal was compared. Against 87 measured barriers on flat faces, mostly of metals, r²SCAN+rVV10's median error is 26% (0.08 eV), more often too high than too low, which misses our mark of 20%. Between cases that share an adatom or a substrate and differ by over 0.1 eV, it has the right order in 169 of 186 pairs, with a mean error of 47% of the mean difference. The measurements have errors too, and those of different laboratories sometimes differ severalfold. On the 67 that all three have, the median errors are 25% in r²SCAN+rVV10, 26% in PBEsol and 19% in RPBE.", "Against 26 measured adsorption energies of metal atoms, nearly all on metals, r²SCAN+rVV10's median error is 26% (0.53 eV; always guessing the measured median gives 15%), and it binds too strongly in 21. That misses our mark of 10%.", "A harder search from other starts, begun on another potential, was made for 24 random cases of this sort. It changed none of 31 barriers by over 0.03 eV, and 2 more had a value in only one of the searches. Rearranged structures are only met by chance, and it met one over 0.1 eV below the usual search's lowest in 1 of those cases. In one its lowest site was 1.6 eV (20%) higher.", "In 15 random cases on flat metals, two more layers with a finer k-mesh and more vacuum changed barriers by a mean of 0.01 eV (2% of their mean size) and at most 0.03 eV, and adsorption energies by a mean of 0.04 eV (1% or less of their mean size) and at most 0.14 eV. In 1 case the larger cell gave no barrier. In one more the two cells' lowest sites were unlike structures, 2.8 eV apart.", "In 11 random cases on flat metals, a wider cell changed barriers by a mean of 0.01 eV (3% of their mean size) and at most 0.07 eV, and adsorption energies by a mean of 0.04 eV (1% of their mean size) and at most 0.11 eV. In one more the two cells' lowest sites were unlike structures, 1.1 eV apart."], "meanings": "An adsorption energy is from the clean slab and the free atom, and is negative where the atom binds. A barrier for hopping is the highest saddle on the lowest route that was found from the adatom's lowest site to a copy of it, less that site's energy. A structure counts as rearranged, and not as a site, if an atom of the slab has left its place, or if the adatom lies over 2 Å below where it would touch the slab from above (by covalent radii). In an exchange the adatom takes a surface atom's place, and that atom becomes the adatom. Its barrier also counts from the lowest site.", "doubts": ["Some of these results are doubtful; see the notes after them."], "energies_eV": {"barrier for hopping, in the easiest direction": {"r²SCAN+rVV10": 0.09, "PBEsol": 0.076, "RPBE": 0.189}, "barrier for exchange with a surface atom": {"RPBE": 0.678}, "adsorption energy": {"r²SCAN+rVV10": -2.893, "PBEsol": -2.788, "RPBE": -2.348}}, "agreement_between_methods": ["The barrier for hopping spans 0.113 eV among these 3 methods, or 95% of their mean size.", "The adsorption energy spans 0.545 eV among these 3 methods, or 20% of their mean size.", "They agree on the sign of each energy that more than one of them gives."], "rates_per_second": {"about": "At 25, 100, 250 and 400 °C, for crossing one copy of that saddle from the site that its barrier counts from, by transition-state theory with no tunnelling or recrossing. Every method takes r²SCAN+rVV10's prefactors, which treat the adatom alone, on a held slab, as a quantum harmonic oscillator. The prefactors haven't been checked against measurements, and an error of 0.1 eV in a barrier changes a rate 49-fold at 25 °C and 5.6-fold at 400 °C.", "hopping, in the easiest direction": {"prefactor": "2.8e12, 2.8e12, 2.7e12, 2.7e12 (from vibrations of 2.9, 3.1 and 5.8 THz at the site, and 3.2 and 6.0 THz across the saddle)", "note": "The barrier is under 3 kT from 25 °C in PBEsol, and from 100 °C in r²SCAN+rVV10. The motion is then no longer by separate hops, and the rate is only a scale.", "r²SCAN+rVV10": "8.3e10, 1.7e11, 3.7e11, 5.8e11", "PBEsol": "1.4e11, 2.6e11, 5.1e11, 7.4e11", "RPBE": "1.8e9, 7.7e9, 4.2e10, 1.1e11", "fastest_over_slowest": "81, 34, 12, 7"}, "exchange with a surface atom": {"prefactor": "2.8e12, 2.8e12, 2.7e12, 2.7e12 (assumed to be that for hopping in the easiest direction, so these rates may be tenfold off or more)", "RPBE": "9.6e0, 1.9e3, 8.1e5, 2.3e7"}}, "routes_in_r²SCAN+rVV10": {"barrier for hopping, in the easiest direction": "Routes of this height span the whole plane. On the corrected potential one of them has 2 moves, of 1.3 and 1.4 Å, and advances by (-1.4, -2.3) Å."}, "sites_and_saddles_in_r²SCAN+rVV10": {"lowest site": {"place": "a bridge", "nearest_neighbours_A": "2 Au at 2.50, 1 Au at 2.65, 1 Au at 2.66", "height_over_the_clean_slab's_outermost_atom_A": 1.83, "most_displaced_atom_of_the_slab": "Au, by 0.51 Å", "adatom's_Bader_charge_e": 0.36, "adatom's_Hirshfeld_moment_muB": 0.0, "change_in_the_work_function_eV": -0.47, "atoms_around_the_adatom_A": "Cu 0.00 0.00 0.00; Au -0.68 1.19 -2.10; Au 0.69 -1.19 -2.09; Au -1.98 -1.15 -1.35; Au 1.99 1.15 -1.33; Au 0.69 3.51 -1.80; Au 3.38 -1.16 -1.80; Au -3.37 1.16 -1.83; Au -0.68 -3.50 -1.83"}, "saddle of the hop": {"energy_over_the_lowest_site_eV": 0.09, "place": "0.6 Å from the site atop an atom", "nearest_neighbours_A": "1 Au at 2.43, 1 Au at 2.57, 1 Au at 2.58", "height_over_the_clean_slab's_outermost_atom_A": 1.9, "most_displaced_atom_of_the_slab": "Au, by 0.55 Å", "adatom's_Bader_charge_e": 0.38, "adatom's_Hirshfeld_moment_muB": 0.0, "change_in_the_work_function_eV": -0.43, "adatom's_rough_share_of_the_motion_along_the_path": 0.61, "atoms_around_the_adatom_A": "Cu 0.00 0.00 0.00; Au -0.51 0.33 -2.36; Au 0.82 -2.01 -1.38; Au 2.17 0.34 -1.35; Au -1.88 -1.95 -1.40; Au 0.77 2.64 -1.41; Au -3.23 0.35 -1.86; Au -1.89 2.67 -1.86"}}, "in_the_other_searches": {"PBEsol": {"lowest site": {"place": "a bridge", "nearest_neighbours_A": "2 Au at 2.49, 2 Au at 2.68", "size_of_the_adatom's_moment_muB": 0.0}, "saddle of the easiest hop": {"place": "an hcp hollow (above an atom of the second layer)", "nearest_neighbours_A": "2 Au at 2.50, 1 Au at 2.53", "size_of_the_adatom's_moment_muB": 0.0}}, "RPBE": {"lowest site": {"nearest_neighbours_A": "1 Au at 2.45, 2 Au at 2.89, 2 Au at 2.90, 2 Au at 2.94", "size_of_the_adatom's_moment_muB": 0.0}, "saddle of the easiest hop": {"nearest_neighbours_A": "2 Au at 2.60, 2 Au at 2.64", "size_of_the_adatom's_moment_muB": 0.0}}}, "clean_surface": {"work_function_eV": {"r²SCAN+rVV10": 5.34, "PBEsol": 5.36, "RPBE": 5.12}, "top_layer's_d_band_centre_from_the_Fermi_level_eV": {"r²SCAN+rVV10": {"Au": -3.93}}}, "free_atom": {"moment_muB": {"r²SCAN+rVV10": 1.0, "PBEsol": 1.0, "RPBE": 1.0}}, "notes_on_the_results": {"doubts": ["The search met a structure in which the atom has gone beneath the surface, or displaced or reacted with its atoms, and which is 0.56 eV lower in RPBE. So any barriers are those of a metastable adatom, and the barrier to that structure, which wasn't calculated, may be lower."]}, "run_times": ["r²SCAN+rVV10 relaxation of a bulk metal in the DFT code (2 atoms): 12 s on 8 vCPUs (AMD EPYC).", "r²SCAN+rVV10 relaxation of a clean slab (80 atoms): 500 s on 16 vCPUs (AMD EPYC).", "search for sites and paths on the learned potential PET-MAD-S v1.6.0 (81 atoms): 498 s on 8 vCPUs (AMD EPYC).", "r²SCAN+rVV10 single points that steer the search in the DFT code, 2 runs (81 atoms): 129 to 247 s each on 16 vCPUs (AMD EPYC, Intel Xeon).", "search for sites and paths on the learned potential PET-MAD-S v1.6.0, corrected to the DFT points so far, 22 runs (81 atoms): 132 to 964 s each on 8 vCPUs (AMD EPYC, Intel Xeon).", "r²SCAN+rVV10 points that settle a minimum, and its search for lower states, in the DFT code (81 atoms): 909 s on 16 vCPUs (AMD EPYC).", "r²SCAN+rVV10 points that settle a saddle, and its search for lower states, in the DFT code, 2 runs (81 atoms): 649 to 1,691 s each on 16 vCPUs (AMD EPYC, Intel Xeon).", "r²SCAN+rVV10 single point of a clean slab, with the search for lower states, in the DFT code (80 atoms): 779 s on 16 vCPUs (AMD EPYC).", "r²SCAN+rVV10 states of a free atom in the DFT code (1 atoms): 31 s on 8 vCPUs (AMD EPYC).", "r²SCAN+rVV10 single points for the adatom's vibrations in the DFT code, 2 runs (81 atoms): 614 to 1,161 s each on 16 vCPUs (Intel Xeon).", "PBEsol relaxation of a bulk metal in the DFT code (2 atoms): 8 s on 8 vCPUs (AMD EPYC).", "PBEsol relaxation of a clean slab, 2 runs (80 atoms): 33 to 263 s each on 16 vCPUs (AMD EPYC).", "PBEsol single point of a clean slab, with the search for lower states, in the DFT code (80 atoms): 450 s on 16 vCPUs (AMD EPYC).", "PBEsol states of a free atom in the DFT code (1 atoms): 11 s on 8 vCPUs (AMD EPYC).", "PBEsol points that settle a minimum, and its search for lower states, in the DFT code, 3 runs (81 atoms): 634 to 902 s each on 16 vCPUs (AMD EPYC, AMD EPYC 9755, Intel Xeon).", "PBEsol points that settle a saddle, and its search for lower states, in the DFT code, 2 runs (81 atoms): 827 to 849 s each on 16 vCPUs (AMD EPYC 9755, Intel Xeon).", "PBEsol single points that steer the search in the DFT code (81 atoms): 60 s on 16 vCPUs (AMD EPYC).", "RPBE relaxation of a bulk metal in the DFT code (2 atoms): 8 s on 8 vCPUs (AMD EPYC).", "RPBE relaxation of a clean slab, 2 runs (80 atoms): 37 to 310 s each on 16 vCPUs (AMD EPYC).", "RPBE single point of a clean slab, with the search for lower states, in the DFT code (80 atoms): 459 s on 16 vCPUs (AMD EPYC).", "RPBE states of a free atom in the DFT code (1 atoms): 11 s on 8 vCPUs (AMD EPYC).", "RPBE points that settle a minimum, and its search for lower states, in the DFT code, 2 runs (81 atoms): 553 to 2,063 s each on 16 vCPUs (AMD EPYC 9755, Intel Xeon).", "RPBE points that settle a saddle, and its search for lower states, in the DFT code, 4 runs (81 atoms): 317 to 1,246 s each on 16 vCPUs (AMD EPYC, AMD EPYC 9755, Intel Xeon).", "RPBE single points that steer the search in the DFT code, 4 runs (81 atoms): 56 to 313 s each on 16 vCPUs (AMD EPYC, Intel Xeon).", "RPBE points that settle a minimum, and its search for lower states, in the DFT code, 6 runs (81 atoms): 41 to 72 s each on one H100.", "r²SCAN+rVV10 single points for the adatom's vibrations in the DFT code (81 atoms): 26 s on one H100.", "PBEsol single points that steer the search in the DFT code (81 atoms): 10 s on one H100.", "PBEsol points that settle a minimum, and its search for lower states, in the DFT code, 3 runs (81 atoms): 33 to 64 s each on one H100.", "RPBE single points that steer the search in the DFT code, 4 runs (81 atoms): 10 to 22 s each on one H100.", "RPBE points that settle a saddle, and its search for lower states, in the DFT code, 2 runs (81 atoms): 42 to 56 s each on one H100.", "r²SCAN+rVV10 points that settle a minimum, and its search for lower states, in the DFT code (81 atoms): 91 s on one H100."]}